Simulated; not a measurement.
{"formula": "AgBi(SO4)2", "space_group": "R-3", "property": "phonon spectrum", "method": {"name": "harmonic phonons by finite displacements in r²SCAN", "program": "Our DFT code for the forces and phonopy 4.13 for the interpolation, with our own scripts for the force constants and sums", "known_error": "In our tests of r²SCAN, 11 of 136 crystals with a measured structure had an imaginary mode, and in 7 crystals whose lowest mode was at 20i to 73i cm⁻¹, VASP's lay within 9 cm⁻¹ of it."}, "notes": ["The force constants are from frozen waves at 4 distinct wavevectors, on a superlattice that is at least 10 Å across.", "The LO–TO splitting is from Born charges and ε∞ found by perturbation theory in our DFT code with r²SCAN.", "The optical frequencies at Γ are without the shift of the longitudinal modes.", "The zone's boundary is listed only where a wave doubles the cell.", "The dispersion's lines are in the reciprocal axes of the conventional cell, and run from Γ up to the wave that doubles the primitive cell. A point with * is interpolated, which is least sure for the lowest branches, and can make a real mode imaginary. At ζ = 0 the longitudinal modes have their shift for that direction.", "A negative frequency is an imaginary one.", "Wavevectors q are in the reciprocal axes of the conventional cell.", "The vibrations are calculated without spin–orbit coupling, which can shift them with such heavy atoms.", "The remaining notes are on the crystal's structure and ground state.", "r²SCAN puts Cu's and Ag's filled d levels too high, so such a compound's gap is typically 0.8 to 1.5 eV too narrow, and can close.", "With spin–orbit coupling a gap in r²SCAN is usually too narrow, so it needn't be nearer the real one than the gap without."], "caution": "Some of these results are doubtful; see the notes after them.", "structure": {"cell": {"a": 5.037, "c": 21.271}, "sites": [["Ag", "3a", 0, 0, 0], ["Bi", "3b", 0, 0, 0.5], ["S", "6c", 0, 0, 0.2568], ["O", "6c", 0, 0, 0.3247], ["O", "18f", 0.0277, 0.2907, 0.7684]], "relaxed_in": "r²SCAN", "starting_structure": "a calculated one from the Alexandria database"}, "values": {"has_imaginary_modes": true, "most_imaginary_frequency_cm-1": -59, "most_imaginary_at": "q = (1/2, 0, 1/2)", "highest_frequency_cm-1": 1279, "optical_frequencies_at_gamma_cm-1": [-58, -58, 53, 53, 58, 87, 112, 112, 131, 131, 176, 176, 179, 223, 286, 422, 422, 447, 447, 569, 583, 598, 598, 608, 608, 949, 962, 962, 976, 1016, 1016, 1209, 1259], "highest_longitudinal_frequency_at_gamma_cm-1": 1279, "frequencies_at_zone_boundary_cm-1": {"q = (1/2, 0, 1/2)": [-59, -32, 41, 48, 52, 59, 74, 92, 100, 119, 126, 131, 142, 154, 175, 191, 209, 243, 426, 432, 441, 453, 571, 572, 603, 609, 611, 614, 952, 965, 978, 1001, 1021, 1098, 1216, 1228], "q = (0, 1/2, 1)": [-48, -20, 42, 48, 54, 61, 64, 80, 93, 101, 136, 140, 147, 156, 166, 193, 211, 247, 426, 437, 438, 453, 570, 571, 606, 607, 608, 617, 955, 962, 980, 991, 1022, 1093, 1225, 1228], "q = (0, 0, 3/2)": [-26, -26, 35, 40, 40, 66, 85, 85, 93, 93, 131, 137, 137, 152, 154, 154, 278, 289, 430, 430, 440, 440, 586, 586, 600, 600, 607, 607, 962, 962, 969, 975, 1017, 1017, 1259, 1279]}, "dispersion_cm-1": {"(ζ, 0, 0)": {"ζ = 0": [-58, -48, 0, 0, 0, 53, 55, 58, 87, 112, 131, 131, 176, 176, 179, 210, 223, 286, 422, 427, 447, 447, 569, 583, 598, 608, 608, 612, 949, 962, 976, 1016, 1016, 1097, 1209, 1259], "ζ = 3/8*": [-59, -20, 40, 46, 48, 55, 73, 84, 90, 115, 128, 140, 152, 159, 175, 183, 225, 241, 427, 434, 441, 448, 569, 575, 603, 606, 613, 614, 952, 960, 987, 993, 1023, 1103, 1213, 1232], "ζ = 3/4*": [-30, 16, 33, 43, 54, 57, 68, 91, 94, 110, 127, 141, 142, 153, 163, 183, 234, 257, 428, 434, 443, 448, 568, 578, 599, 603, 609, 623, 947, 953, 979, 1008, 1030, 1056, 1240, 1245], "ζ = 3/2": [-48, -20, 42, 48, 54, 61, 64, 80, 93, 101, 136, 140, 147, 156, 166, 193, 211, 247, 426, 437, 438, 453, 570, 571, 606, 607, 608, 617, 955, 962, 980, 991, 1022, 1093, 1225, 1228]}, "(ζ, ζ, 0)": {"ζ = 0": [-58, -48, 0, 0, 0, 53, 55, 58, 87, 112, 131, 131, 176, 176, 179, 210, 223, 286, 422, 427, 447, 447, 569, 583, 598, 608, 608, 612, 949, 962, 976, 1016, 1016, 1097, 1209, 1259], "ζ = 1/3*": [-38, 27, 40, 46, 50, 55, 79, 85, 102, 115, 120, 142, 152, 160, 172, 180, 218, 221, 428, 434, 446, 447, 571, 571, 599, 605, 615, 615, 955, 955, 977, 1024, 1028, 1077, 1221, 1222], "ζ = 1/2": [-48, -20, 42, 48, 54, 61, 64, 80, 93, 101, 136, 140, 147, 156, 166, 193, 211, 247, 426, 437, 438, 453, 570, 571, 606, 607, 608, 617, 955, 962, 980, 991, 1022, 1093, 1225, 1228]}, "(0, 0, ζ)": {"ζ = 0": [-58, -58, 0, 0, 0, 53, 53, 70, 104, 112, 112, 131, 131, 176, 176, 179, 279, 286, 422, 422, 447, 447, 583, 589, 598, 598, 608, 608, 962, 962, 969, 976, 1016, 1016, 1259, 1279], "ζ = 3/4*": [-35, -35, 29, 36, 36, 55, 55, 67, 108, 108, 113, 134, 134, 164, 164, 169, 279, 288, 426, 426, 444, 444, 583, 588, 600, 600, 607, 607, 962, 962, 969, 975, 1017, 1017, 1259, 1279], "ζ = 3/2": [-26, -26, 35, 40, 40, 66, 85, 85, 93, 93, 131, 137, 137, 152, 154, 154, 278, 289, 430, 430, 440, 440, 586, 586, 600, 600, 607, 607, 962, 962, 969, 975, 1017, 1017, 1259, 1279]}}, "density_of_states": {"bin_width_cm-1": 100, "percent_of_modes": [20, 20, 6, 0, 11, 7, 9, 0, 0, 9, 7, 0, 6], "percent_imaginary": 4.1}, "mean_frequency_cm-1": null, "zero_point_energy_meV_per_atom": null, "vibrational_entropy_J_per_K_mol_atoms": null, "isochoric_heat_capacity_J_per_K_mol_atoms": null}, "ground_state": {"method": "r²SCAN", "program": "our DFT code", "energy_above_hull_meV_per_atom": 32, "magnetic_order": "none"}, "notes_on_the_results": {"notes": ["There are imaginary modes at 4 of the 4 wavevectors that were calculated. The lowest calculated mode is 59i cm⁻¹ at q = (1/2, 0, 1/2). It has 51% of its kinetic energy on O, 30% on Bi and 19% on S. O moves furthest. So the crystal would distort at 0 K, unless zero-point motion prevents it. Heat can make such a structure stable, which harmonic phonons can't show.", "The sums over the modes don't count as values, since they need every mode to be real. With every imaginary mode, which is 4.1% of all, taken as a real one of the same size, the sums over the zone give a mean frequency of 439 cm⁻¹, a zero-point energy of 81.6 meV per atom, and at 298 K an entropy of 25.5 and a heat capacity of 17.1 J/(K·mol of atoms). The lowest gap in the spectrum runs from 289 to 422 cm⁻¹."]}, "run_times": {"this_property": ["Our DFT code, r²SCAN single point, 15 runs (12 atoms, 128 k-points): 11 to 24 s each on 4 vCPUs (AMD EPYC), summing to 5.5 min.", "Our DFT code, r²SCAN single point, 45 runs (24 atoms, 64 k-points): 10 to 18 s each on 16 vCPUs (AMD EPYC), summing to 10 min.", "Our DFT code, r²SCAN DFPT permittivity and Born charges with their ground state (12 atoms, 81 k-points, further k-points of its own for the field's response): 9 s on 16 vCPUs (AMD EPYC).", "phonopy, phonon spectrum and thermal properties from given force constants (12 atoms): 9 s on 4 vCPUs (AMD EPYC).", "phonopy, phonon density of states from given force constants (12 atoms): 5 s on 4 vCPUs (AMD EPYC).", "phonopy, phonon dispersion from given force constants (12 atoms): 2 s on 4 vCPUs (AMD EPYC).", "Together these used 3.1 vCPU-hours."]}}